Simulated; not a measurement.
{"formula": "La8IrPt2", "space_group": "C2/m", "property": "orbital make-up of the electronic states", "method": {"name": "r²SCAN, with Löwdin's projections of the states", "program": "our DFT code", "known_error": "In our tests on 61 crystals, our DFT code and VASP agreed within 0.05 eV on a centre and 1 point on a share nine times in ten, but another choice of orbitals often changes a share by 10 to 60% of itself, and typically moves a centre by 0.1 eV, or by 0.3 for an early metal's d and 0.7 for a metal's p."}, "notes": ["Our DFT code projects the states on free atoms' orbitals, made orthogonal by Löwdin's method, and our own script averages over energy, so counts and shares are approximate.", "A shell's centre is the mean energy of the middle 80% of its filled states, over all its element's atoms, and its marks are the means around their 10% and 90% points. Its count includes its share of the bonds, so a formally empty shell has one too.", "Energies are from the Fermi level, and states are counted down to −12 eV, or −17 for La 5d. A shell may have gaps between its marks, so its centre is a mean and needn't be a level. Weight in a distant band can pull a mark far out, and the centre too.", "Densities of states are of both spins, and are converged to about 5%, except beside narrow peaks and in dips. Those at the Fermi level are averaged over about 0.1 eV, so beside a steep edge they take in its tail.", "The rest of the states lies in shells that aren't named, such as most elements' outer s, or in no orbital, as between the atoms. Most metals' empty p shells aren't projected on, so their neighbours' counts and shares take in part of that weight.", "The d shell of La is wide enough to take in part of the neighbours' states, so its weight in the filled states and at the Fermi level can be too high.", "The f shell of La is empty in the free atom, so its count is mixed in from other states, and its weight in the filled states and at the Fermi level depends much on the projection.", "These states are calculated without spin–orbit coupling, which would split Ir 5d and Pt 5d."], "caution": "The crystal's structure or ground state is in some doubt; see the notes after the results.", "values": {"filled_shells": {"La 5d": {"electrons_per_atom": 2.2, "centre_eV": -1.59, "lower_mark_eV": -3.8, "upper_mark_eV": -0.2}, "La 4f": {"electrons_per_atom": 0.1, "centre_eV": -1.84, "lower_mark_eV": -3.7, "upper_mark_eV": -0.2}, "Ir 5d": {"electrons_per_atom": 7.9, "centre_eV": -2.94, "lower_mark_eV": -3.5, "upper_mark_eV": -2.5}, "Pt 5d": {"electrons_per_atom": 8.9, "centre_eV": -3.58, "lower_mark_eV": -3.9, "upper_mark_eV": -3.2}}, "states_at_the_fermi_level_per_eV_per_atom": 0.91, "mean_states_per_eV_per_atom_in_ranges_from_the_fermi_level": {"−1.5 to 0 eV": 0.91, "−0.3 to 0 eV": 0.95, "0 to 0.3 eV": 0.97, "0 to 1.5 eV": 1.39}, "shares_at_the_fermi_level_percent": {"La 5d": 74, "La 4f": 8, "Pt 5d": 2, "Ir 5d": 1, "the rest": 14}, "states_at_the_fermi_level_per_eV_per_atom_of_its_element": {"La 5d": 0.92, "La 4f": 0.096, "Ir 5d": 0.14, "Pt 5d": 0.11}}, "structure": {"cell": {"a": 19.255, "b": 4.06, "c": 9.309, "beta": 93.82}, "sites": [["La", "4i", 0.0953, 0, 0.5348], ["La", "4i", 0.1534, 0, 0.9721], ["La", "4i", 0.2746, 0, 0.6657], ["La", "4i", 0.4921, 0, 0.7918], ["Ir", "2a", 0, 0, 0], ["Pt", "4i", 0.3344, 0, 0.264]], "relaxed_in": "r²SCAN", "starting_structure": "a calculated one from the Alexandria database"}, "ground_state": {"method": "r²SCAN", "program": "our DFT code", "energy_above_hull_meV_per_atom": 42, "magnetic_order": "ferromagnetic", "kind_of_order_is_decided_in_this_method": false}, "notes_on_the_results": {"notes": ["Within 1.5 eV of the Fermi level the density of states, per eV and atom and averaged over about 0.1 eV, is highest (2.01) at the upper end of that range. Within 1.5 eV of the Fermi level it is lowest (0.63) at −1.20 eV.", "The remaining notes are on the crystal's structure and ground state.", "The magnetic order is undecided, since a rougher run with opposed spins, which are slight within the atomic spheres, ended near or below parallel spins and wasn't followed up. DFT often gives a metal weak moments that the real one lacks, so this one's may not be real."]}, "run_times": {"this_property": ["Our DFT code, r²SCAN single point with density of states, 3 runs (11 atoms, 2,023-point k-mesh for the density of states, spin-polarised): from 5.2 min (324 k-points) to 18 min (1,176 k-points) on 16 vCPUs (AMD EPYC), summing to 32 min."]}}